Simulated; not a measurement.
{"material": "Hf0.5Zr0.5O2 with N on 3.12% of the anion sites and compensating vacancies on 1.56% of the O sites, as a (001) film at 0% biaxial strain", "series": ["Fluorite oxides with 2 N on anion sites and 1 anion vacancy, in a cell of 32 formula units, as a (001) film at 0% strain: the host changes", "Hf0.5Zr0.5O2 with 2 N on anion sites and 1 anion vacancy, in a cell of 32 formula units, as a (001) film: the strain changes"], "method": "Plane-wave PAW DFT in our DFT code, with static nuclei, in a neutral periodic cell of 32 formula units, Hf16Zr16O61N2. Structures were searched with the learned potential PET-MAD, which also proposed the steps, and relaxed on r²SCAN+rVV10's forces at the k-point (¼, ¼, ¼). Values in r²SCAN, PBEsol and LDA are each relaxed again in that functional, on its own lattice, and HSE06's are single points on the r²SCAN+rVV10 structures. Energies, gaps and charges are taken on four k-points that include Γ, after a search for lower electronic states, which also tries spin in the main method, and in the others if the gap is narrow. A gap is between the last filled and the first empty level there, a defect's included. The smooth cutoff is centred at 570 eV, or 510 eV in HSE06. The film is a bulk cell with no surfaces, whose plane is held at this strain from the same composition's stress-free polar phase (positive is tensile). It can stretch and shear out of that plane. The polar phase's long axis is a, its polar and spacer layers alternate along b, and its polar axis is c. Space groups are those of the pure oxides. The starting state was tested for a plateau by relaxing its atoms further, towards 0.001 eV/Å, and then its cell if they moved, and any fall of over 0.5 meV per formula unit was kept. The reversed states and any minimum on a route weren't tested so. The cations are in one fixed quasi-random arrangement. Coordinations are Hoppe's effective ones, with their weighted bond lengths. The dopants' and vacancies' sites aren't searched again in the reversed state, so it can differ in energy. Uniform reversal is a climbing elastic band on which the rows of anions along c are held in step, as is the ions' net shift along a and b. The atoms are otherwise free. A barrier is its top over the starting state. That top wasn't tested for a second unstable direction, so a lower way may lie beside it. The polarisation is half the charge that a reversal moves along c, by Berry phases. Those phases, and the images' and the reversed state's energies, are at (¼, ¼, ¼). The steepest slope is the field along c at which the band's own path would run downhill throughout. Nothing is relaxed in a field, so it only estimates the intrinsic coercive field. Real films switch by nuclei and moving walls, at lower fields. The free path holds no atoms, and its barrier depends on the cell's size. It was searched with PET-MAD, on which its way between the saddles rests. The other methods have only the saddle that is highest in the main one.", "known_errors": ["The checks against measurements give mean differences, for r²SCAN+rVV10 unless another method is named. Our marks were set beforehand. A value's is in brackets, and changes between compositions or stresses have to be within 50% of their size, with 80% going the right way.", "The polarisation by the tetragonal route, against spontaneous ones inferred from Y-doped HfO2 films: 12% off on 3 values (mark 20%). This met our marks.", "That polarisation, against √3 times the remanent one of (111) HfO2 films with Ce, Y or Zr: 2.1 times as large on 5 values (mark 20%); the changes are 46% off; 2 of 2 go the right way. This missed our marks. A remanent value counts only the part of a film that is polar and switches.", "The steepest slope of a uniform reversal's energy against its polarisation, on the route where it's least, against the coercive fields along c of (111) HfO2 films with Ce, Y or Zr: 7.7 times as large on 5 values (mark 50%). This missed our marks. Films switch by nuclei and moving walls.", "Barriers have no measured values. Other dopants weren't checked, nor the effects of vacancies or strain.", "VASP's r²SCAN+rVV10 differs by 4% on 22 barriers (of 74 meV per formula unit on average).", "In undoped crystals, on 24 barriers (of 106 meV per formula unit on average), the differences from the RPA are 5% for r²SCAN+rVV10, 7% for r²SCAN, 5% for PBEsol, 9% for LDA and 12% for HSE06.", "The free path is searched twice, the second time harder, and the lower sound one is kept. ", "Our DFT code warns that the Berry phases' mesh is coarse, but 2×2×4 k-points changed 15 polarisations by 0.3% at most.", "Another quasi-random arrangement of the dopants changed 48 uniform barriers by 11% on average, and 37 meV per formula unit at most."], "doubts": ["Some of these results are doubtful; see the notes after them."], "starting_state": {"r²SCAN+rVV10": {"a_b_c_A": [5.247, 5.042, 5.082], "angles_deg": [90.0, 89.8, 90.0], "volume_per_cation_site_A3": 33.61, "by_element": {"Hf": {"coordination": 6.7, "bond_A": 2.134, "bader_charge_e": 2.72}, "Zr": {"coordination": 6.6, "bond_A": 2.144, "bader_charge_e": 2.67}, "O": {"coordination": 3.4, "bond_A": 2.138, "bader_charge_e": -1.36}, "N": {"coordination": 3.8, "bond_A": 2.131, "bader_charge_e": -1.71}}, "mean_anion_shifts_from_fluorite_A": {"tetragonal_along_a": 0.34, "polar_along_c": 0.274, "antipolar_along_c": 0.269}, "mean_stress_in_the_plane_GPa": 0.0}, "gap_eV": {"r²SCAN+rVV10": 3.68, "HSE06": 4.65}}, "uniform_reversal": {"by the tetragonal structure": {"motion": "The threefold oxygens go back through their fluorite sites, and the same layers end polar.", "barrier_meV_per_formula_unit": {"r²SCAN+rVV10": 53.4, "r²SCAN": 52.9, "PBEsol": 51.8, "LDA": 50.7, "HSE06": 50.9}, "polarisation_uC_per_cm2": {"r²SCAN+rVV10": 49.5, "r²SCAN": 47.9, "PBEsol": 50.2, "LDA": 51.9}, "steepest_slope_as_a_field_there_and_back_MV_per_cm": {"r²SCAN+rVV10": [13.6, 10.4], "r²SCAN": [13.6, 10.1], "PBEsol": [13.5, 10.4], "LDA": [13.7, 10.5]}, "reversed_state's_energy_meV_per_formula_unit": {"r²SCAN+rVV10": 11.9, "r²SCAN": 11.1, "PBEsol": 10.9, "LDA": 12.1}, "r²SCAN+rVV10": {"tetragonal_minimum": "a distorted one, in which only 64% of the Hf and Zr that could have eight bonds keep them", "anions'_mean_travel_against_the_cations_A": 0.535, "effective_charge_of_an_anion_over_that_travel_e": -1.97, "images": {"charge_switched_uC_per_cm2": [0.0, 6.7, 13.9, 21.8, 30.6, 42.2, 50.0, 57.1, 68.7, 76.9, 84.7, 92.1, 98.9], "energy_meV_per_formula_unit": [0.0, 9.4, 29.4, 46.9, 53.0, 47.4, 43.0, 47.3, 53.4, 48.5, 35.8, 19.9, 11.9], "largest_force_left_eV_per_A": 0.04}}, "top": {"r²SCAN+rVV10": {"a_b_c_A": [5.247, 5.042, 5.09], "angles_deg": [90.4, 91.1, 90.0], "volume_per_cation_site_A3": 33.66, "by_element": {"Hf": {"coordination": 6.3, "bond_A": 2.123, "bader_charge_e": 2.72}, "Zr": {"coordination": 6.2, "bond_A": 2.135, "bader_charge_e": 2.67}, "O": {"coordination": 3.2, "bond_A": 2.13, "bader_charge_e": -1.36}, "N": {"coordination": 3.9, "bond_A": 2.132, "bader_charge_e": -1.74}}, "mean_anion_shifts_from_fluorite_A": {"tetragonal_along_a": 0.293, "polar_along_c": -0.093, "antipolar_along_c": -0.082}, "mean_stress_in_the_plane_GPa": -0.5}, "gap_eV": {"r²SCAN+rVV10": 3.88, "HSE06": 4.87}}}, "with the layers changing roles": {"motion": "The spacer layers turn polar as the polar ones turn into spacers. Halfway is the Pbcn structure, or the tetragonal one where the antipolar shift vanishes.", "barrier_meV_per_formula_unit": {"r²SCAN+rVV10": 65.7, "r²SCAN": 63.9, "PBEsol": 64.2, "HSE06": 63.4}, "polarisation_uC_per_cm2": {"r²SCAN+rVV10": 51.6, "r²SCAN": 49.7, "PBEsol": 52.1, "LDA": 54.1}, "steepest_slope_as_a_field_there_and_back_MV_per_cm": {"r²SCAN+rVV10": [12.6, 8.7], "r²SCAN": [12.7, 8.2], "PBEsol": [13.0, 8.2], "LDA": [12.2, 8.4]}, "reversed_state's_energy_meV_per_formula_unit": {"r²SCAN+rVV10": 33.6, "r²SCAN": 33.4, "PBEsol": 35.0, "LDA": 36.6}, "antipolar_shift_near_halfway_A": {"r²SCAN+rVV10": 0.0, "r²SCAN": 0.0, "PBEsol": 0.0, "LDA": 0.0}, "r²SCAN+rVV10": {"anions'_mean_travel_against_the_cations_A": 0.553, "effective_charge_of_an_anion_over_that_travel_e": -1.99, "images": {"charge_switched_uC_per_cm2": [0.0, 1.3, 3.1, 5.5, 8.4, 11.6, 15.1, 18.7, 22.8, 28.0, 33.2, 35.9, 39.9, 44.5, 48.1, 52.3, 57.7, 62.6, 67.1, 71.4, 75.3, 79.1, 83.1, 86.5, 90.1, 93.6, 96.8, 100.0, 103.2], "energy_meV_per_formula_unit": [0.0, 0.4, 1.8, 5.4, 11.4, 19.5, 28.9, 37.6, 45.4, 51.3, 53.3, 53.2, 52.1, 50.7, 50.5, 50.6, 53.6, 58.2, 62.4, 65.1, 65.8, 64.8, 61.7, 57.0, 51.0, 44.7, 39.1, 35.1, 33.6], "largest_force_left_eV_per_A": 0.08}}, "top": {"r²SCAN+rVV10": {"a_b_c_A": [5.247, 5.042, 5.089], "angles_deg": [89.5, 90.6, 90.0], "volume_per_cation_site_A3": 33.66, "by_element": {"Hf": {"coordination": 6.3, "bond_A": 2.124, "bader_charge_e": 2.72}, "Zr": {"coordination": 6.2, "bond_A": 2.132, "bader_charge_e": 2.67}, "O": {"coordination": 3.2, "bond_A": 2.131, "bader_charge_e": -1.36}, "N": {"coordination": 3.2, "bond_A": 2.097, "bader_charge_e": -1.72}}, "mean_anion_shifts_from_fluorite_A": {"tetragonal_along_a": 0.3, "polar_along_c": -0.125, "antipolar_along_c": 0.11}, "mean_stress_in_the_plane_GPa": -0.7}, "gap_eV": {"r²SCAN+rVV10": 3.53, "HSE06": 4.45}}}, "across the cation planes": {"motion": "The threefold oxygens go on through a plane of cations, by the Pbcm structure. That moves charge the opposite way to the other two routes.", "barrier_meV_per_formula_unit": {"r²SCAN+rVV10": 167.8, "r²SCAN": 178.5, "PBEsol": 167.7, "LDA": 166.3, "HSE06": 195.9}, "polarisation_uC_per_cm2": {"r²SCAN+rVV10": 67.2, "r²SCAN": 68.2, "PBEsol": 66.9, "LDA": 67.1}, "steepest_slope_as_a_field_there_and_back_MV_per_cm": {"r²SCAN+rVV10": [17.7, 16.8], "r²SCAN": [18.3, 17.4], "PBEsol": [18.4, 17.7], "LDA": [19.4, 19.3]}, "reversed_state's_energy_meV_per_formula_unit": {"r²SCAN+rVV10": 18.1, "r²SCAN": 17.6, "PBEsol": 16.6, "LDA": 17.0}, "r²SCAN+rVV10": {"anions'_mean_travel_against_the_cations_A": 0.708, "effective_charge_of_an_anion_over_that_travel_e": -2.02, "images": {"charge_switched_uC_per_cm2": [0.0, 7.8, 18.4, 32.8, 49.9, 68.9, 86.7, 102.7, 116.2, 126.6, 134.4], "energy_meV_per_formula_unit": [0.0, 9.8, 42.2, 95.6, 147.4, 167.9, 149.4, 103.2, 55.7, 26.8, 18.1], "largest_force_left_eV_per_A": 0.05}}, "top": {"r²SCAN+rVV10": {"a_b_c_A": [5.247, 5.042, 4.993], "angles_deg": [89.5, 90.0, 90.0], "volume_per_cation_site_A3": 33.02, "by_element": {"Hf": {"coordination": 6.1, "bond_A": 2.115, "bader_charge_e": 2.7}, "Zr": {"coordination": 6.1, "bond_A": 2.131, "bader_charge_e": 2.66}, "O": {"coordination": 3.1, "bond_A": 2.112, "bader_charge_e": -1.35}, "N": {"coordination": 3.9, "bond_A": 2.107, "bader_charge_e": -1.68}}, "mean_anion_shifts_from_fluorite_A": {"tetragonal_along_a": 0.364, "polar_along_c": 0.625, "antipolar_along_c": 0.625}, "mean_stress_in_the_plane_GPa": 1.0}, "gap_eV": {"r²SCAN+rVV10": 3.08, "HSE06": 4.07}}}}, "easiest_uniform_route": {"r²SCAN+rVV10": "by the tetragonal structure", "r²SCAN": "by the tetragonal structure", "PBEsol": "by the tetragonal structure", "LDA": "by the tetragonal structure", "HSE06": "by the tetragonal structure"}, "lowest_free_path_found": {"search": "PET-MAD relaxed 14 paths, towards 3 reversed states. The one that was kept, by its r²SCAN+rVV10 top, began as the route across the cation planes, taken by single rows of oxygen. It has 5 high summits in PET-MAD, of which r²SCAN+rVV10 refined 1.", "barrier_meV_per_formula_unit": {"r²SCAN+rVV10": 42.0, "r²SCAN": 41.9, "PBEsol": 39.1, "LDA": 41.3, "HSE06": 42.8}, "PET-MAD": {"deepest_well_on_the_way_under_both_polar_states_meV_per_formula_unit": 46}, "r²SCAN+rVV10": {"barrier_eV_per_cell": 1.34, "barrier_over_the_lowest_uniform_one": 0.79, "rows_of_oxygen_at_the_top": {"under a fifth of the way": 0, "on their way": 1, "over four fifths of the way": 7}}, "top": {"r²SCAN+rVV10": {"a_b_c_A": [5.247, 5.042, 5.086], "angles_deg": [88.6, 90.1, 90.0], "volume_per_cation_site_A3": 33.63, "by_element": {"Hf": {"coordination": 6.7, "bond_A": 2.136, "bader_charge_e": 2.72}, "Zr": {"coordination": 6.5, "bond_A": 2.138, "bader_charge_e": 2.67}, "O": {"coordination": 3.4, "bond_A": 2.135, "bader_charge_e": -1.36}, "N": {"coordination": 3.9, "bond_A": 2.125, "bader_charge_e": -1.7}}, "mean_anion_shifts_from_fluorite_A": {"tetragonal_along_a": 0.264, "polar_along_c": 0.917, "antipolar_along_c": 0.918}, "mean_stress_in_the_plane_GPa": 0.1}, "gap_eV": {"r²SCAN+rVV10": 3.53, "HSE06": 4.52}}}, "changes": {"from": "Hf0.5Zr0.5O2 with N on 3.12% of the anion sites and compensating vacancies on 1.56% of the O sites, stress-free", "the barrier to uniform reversal by the tetragonal structure, in meV per formula unit": {"r²SCAN+rVV10": 3.9, "r²SCAN": 2.1, "PBEsol": 3.9, "LDA": 7.9, "HSE06": 1.6, "methods_agree_on_the_sign": "too close to tell"}, "the barrier to uniform reversal with the layers changing roles, in meV per formula unit": {"r²SCAN+rVV10": 0.9, "r²SCAN": 0.4, "PBEsol": 0.7, "HSE06": 0.7, "methods_agree_on_the_sign": "too close to tell"}, "the barrier to uniform reversal across the cation planes, in meV per formula unit": {"r²SCAN+rVV10": 4.0, "r²SCAN": 4.3, "PBEsol": 5.4, "LDA": 5.0, "HSE06": 3.9, "methods_agree_on_the_sign": "yes"}, "the barrier on the lowest free path found, in meV per formula unit": {"r²SCAN+rVV10": -3.5, "r²SCAN": -3.5, "PBEsol": -4.0, "LDA": 1.8, "HSE06": -1.4, "methods_agree_on_the_sign": "too close to tell", "note": "The two paths lead to different reversed states, by different routes, which the methods can rank differently."}, "the polarisation that reverses by the tetragonal structure, in μC/cm²": {"r²SCAN+rVV10": 0.1, "r²SCAN": 0.0, "PBEsol": 0.1, "LDA": 0.0, "methods_agree_on_the_sign": "too close to tell"}, "the polarisation that reverses across the cation planes, in μC/cm²": {"r²SCAN+rVV10": -0.1, "r²SCAN": 0.0, "PBEsol": 0.0, "LDA": 0.0, "methods_agree_on_the_sign": "too close to tell"}}, "r²SCAN+rVV10_structure_at_the_top_by_the_tetragonal_structure": {"cell_A": [[10.495, 0.0, 0.0], [0.0, 10.083, 0.0], [-0.193, -0.068, 10.179]], "fractional_positions": {"Hf": "0.9976 0.0100 0.0273; 0.9927 0.0056 0.5205; 0.0000 0.2489 0.7714; 0.0016 0.5024 0.5153; 0.0060 0.7537 0.2699; 0.2324 0.2458 0.5272; 0.2439 0.7470 0.5233; 0.5107 0.2547 0.2703; 0.5160 0.2317 0.7799; 0.4857 0.4998 0.0201; 0.4905 0.4998 0.5256; 0.5105 0.7418 0.2835; 0.7581 0.0022 0.7846; 0.7457 0.2433 0.0316; 0.7328 0.2272 0.5359; 0.7487 0.7444 0.0275", "Zr": "0.0095 0.2578 0.2636; 0.9994 0.5106 0.0185; 0.9975 0.7530 0.7714; 0.2514 0.9985 0.2680; 0.2534 0.0010 0.7728; 0.2475 0.2487 0.0159; 0.2578 0.5059 0.2683; 0.2568 0.5014 0.7681; 0.2510 0.7452 0.0120; 0.4912 0.9996 0.0320; 0.4758 0.0220 0.5181; 0.5005 0.7289 0.7938; 0.7462 0.9928 0.2824; 0.7547 0.4897 0.2738; 0.7573 0.4954 0.7732; 0.7583 0.7337 0.5194", "O": "0.1488 0.1273 0.1416; 0.0937 0.1217 0.3937; 0.1376 0.1126 0.6434; 0.1020 0.1180 0.8929; 0.0989 0.3736 0.1269; 0.1650 0.3667 0.3766; 0.0832 0.3565 0.6238; 0.1599 0.3598 0.8706; 0.1508 0.6266 0.1370; 0.1043 0.6195 0.3856; 0.1485 0.6144 0.6332; 0.1032 0.6178 0.8835; 0.0923 0.8791 0.1431; 0.1559 0.8690 0.3866; 0.0886 0.8623 0.6296; 0.1554 0.8656 0.8795; 0.3992 0.1343 0.1510; 0.3457 0.1373 0.4006; 0.3795 0.1482 0.6503; 0.3565 0.1246 0.8994; 0.3442 0.3883 0.1235; 0.4192 0.4014 0.3651; 0.3301 0.4012 0.6073; 0.4105 0.3754 0.8747; 0.4039 0.6339 0.1487; 0.3535 0.6416 0.3926; 0.3994 0.6397 0.6392; 0.3363 0.8924 0.1202; 0.4081 0.8947 0.3668; 0.3499 0.8910 0.6249; 0.4083 0.8852 0.8788; 0.6502 0.1255 0.1607; 0.5938 0.1246 0.3988; 0.6097 0.1137 0.9155; 0.6001 0.3718 0.1329; 0.6652 0.3574 0.3860; 0.5846 0.3617 0.6347; 0.6653 0.3526 0.8785; 0.6559 0.6313 0.1643; 0.6070 0.6159 0.4089; 0.6468 0.6383 0.6607; 0.6121 0.6082 0.9134; 0.5936 0.8706 0.1466; 0.6486 0.8687 0.4130; 0.6560 0.8559 0.8768; 0.8971 0.1321 0.1476; 0.8430 0.1193 0.4064; 0.8906 0.1195 0.6516; 0.8566 0.1385 0.8994; 0.8501 0.3843 0.1323; 0.9144 0.3824 0.3800; 0.8358 0.3707 0.6361; 0.9135 0.3919 0.8786; 0.9025 0.6373 0.1388; 0.8584 0.6230 0.3914; 0.9003 0.6189 0.6422; 0.8528 0.6356 0.8924; 0.8416 0.8845 0.1424; 0.9019 0.8715 0.3943; 0.8318 0.8693 0.6500; 0.9087 0.8860 0.8946", "N": "0.3606 0.6251 0.8941; 0.6289 0.0907 0.6543"}}, "notes_on_the_results": {"doubts": ["In PET-MAD the free path passes through a structure 46 meV per formula unit below both polar states. The barrier that is given counts from the start, and the climb out of that structure is larger."]}, "run_times": ["tighter r²SCAN+rVV10 relaxations of the phases in our DFT code, 6 runs (95 atoms): 57 to 100 s each on 8 vCPUs (AMD EPYC, AMD EPYC 9755).", "one route's r²SCAN+rVV10 relaxations and elastic bands in our DFT code, with starts and steps from PET-MAD, 4 runs (95 atoms): 714 to 4,096 s each on 8 vCPUs (AMD EPYC 9755).", "a search for paths with PET-MAD, and its r²SCAN+rVV10 saddles in our DFT code, 2 runs (95 atoms): 802 to 1,182 s each on 16 vCPUs (Intel Xeon 6975P-C).", "r²SCAN+rVV10 single points in our DFT code, with a search for lower electronic states and Bader charges (95 atoms): 1,755 s on 8 vCPUs (AMD EPYC 9755).", "the phases, bands and saddle relaxed again in r²SCAN, in our DFT code, with steps from PET-MAD (95 atoms): 3,382 s on 8 vCPUs (AMD EPYC 9755).", "tighter r²SCAN relaxations of the phases in our DFT code (95 atoms): 375 s on 8 vCPUs (AMD EPYC 9755).", "r²SCAN single points in our DFT code, with a search for lower electronic states (95 atoms): 1,029 s on 8 vCPUs (AMD EPYC 9755).", "the phases, bands and saddle relaxed again in PBEsol, in our DFT code, with steps from PET-MAD (95 atoms): 2,017 s on 8 vCPUs (AMD EPYC 9755).", "tighter PBEsol relaxations of the phases in our DFT code (95 atoms): 224 s on 8 vCPUs (AMD EPYC 9755).", "PBEsol single points in our DFT code, with a search for lower electronic states (95 atoms): 260 s on 8 vCPUs (AMD EPYC 9755).", "the phases, bands and saddle relaxed again in LDA, in our DFT code, with steps from PET-MAD (95 atoms): 2,297 s on 8 vCPUs (AMD EPYC 9755).", "tighter LDA relaxations of the phases in our DFT code (95 atoms): 232 s on 8 vCPUs (AMD EPYC 9755).", "LDA single points in our DFT code, with a search for lower electronic states (95 atoms): 210 s on 8 vCPUs (AMD EPYC 9755).", "HSE06 single points in our DFT code, with a search for lower electronic states (95 atoms): 73 s on one H100.", "r²SCAN+rVV10 single points in our DFT code, with a search for lower electronic states and Berry phases (95 atoms): 3,541 s on 8 vCPUs (AMD EPYC 9755).", "r²SCAN single points in our DFT code, with a search for lower electronic states and Berry phases (95 atoms): 3,725 s on 8 vCPUs (AMD EPYC 9755).", "PBEsol single points in our DFT code, with a search for lower electronic states and Berry phases (95 atoms): 1,125 s on 8 vCPUs (AMD EPYC 9755).", "LDA single points in our DFT code, with a search for lower electronic states and Berry phases (95 atoms): 949 s on 8 vCPUs (AMD EPYC 9755)."]}